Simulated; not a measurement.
{"formula": "KLi2BO3", "space_group": "Pnma", "property": "orbital make-up of the electronic states", "method": {"name": "r²SCAN, with Löwdin's projections of the states", "program": "our DFT code", "known_error": "In our tests on 61 crystals, our DFT code and VASP agreed within 0.05 eV on a centre and 1 point on a share nine times in ten, but another choice of orbitals often changes a share by 10 to 60% of itself, and typically moves a centre by 0.1 eV, or by 0.3 for an early metal's d and 0.7 for a metal's p."}, "notes": ["Our DFT code projects the states on free atoms' orbitals, made orthogonal by Löwdin's method, and our own script averages over energy, so counts and shares are approximate.", "A shell's centre is the mean energy of the middle 80% of its filled states, over all its element's atoms, and its marks are the means around their 10% and 90% points. Its count includes its share of the bonds, so a formally empty shell has one too.", "What a shell has below the lowest energy that is counted, as in the 2s bands of N, O and F, is left out, so its count can be short.", "Energies are from the valence-band top, and states are counted down to −12 eV, or −17 for K 3p. A shell may have gaps between its marks, so its centre is a mean and needn't be a level. Weight in a distant band can pull a mark far out, and the centre too.", "The shares of the highest filled and the lowest empty state are means over any states that are degenerate with them. Those within 0.3 eV can differ, since a flatter band nearby can outweigh that state.", "The remaining notes are on the crystal's structure and ground state.", "The gap in r²SCAN is typically 20 to 30% too narrow, by our tests."], "caution": "Some of these results are doubtful; see the notes after them.", "values": {"filled_shells": {"K 3p": {"electrons_per_atom": 6.0, "centre_eV": -12.26, "lower_mark_eV": -12.5, "upper_mark_eV": -12.1}, "B 2p": {"electrons_per_atom": 1.1, "centre_eV": -3.69, "lower_mark_eV": -4.2, "upper_mark_eV": -3.2}, "O 2p": {"electrons_per_atom": 5.2, "centre_eV": -2.06, "lower_mark_eV": -4.6, "upper_mark_eV": -0.3}}, "shares_within_0.3_eV_of_the_valence_band_top_percent": {"O 2p": 97, "the rest": 3}, "shares_within_0.3_eV_of_the_conduction_band_bottom_percent": {"O 2p": 2, "B 2p": 1, "the rest": 97}, "shares_of_the_highest_filled_state_percent": {"O 2p": 98, "the rest": 2}, "shares_of_the_lowest_empty_state_percent": {"B 2p": 1, "the rest": 99}}, "structure": {"cell": {"a": 7.924, "b": 6.382, "c": 6.433}, "sites": [["K", "4c", 0.0061, 0.25, 0.1042], ["Li", "8d", 0.1402, 0.0398, 0.5344], ["B", "4c", 0.3454, 0.25, 0.8292], ["O", "4c", 0.4621, 0.25, 0.9924], ["O", "8d", 0.2111, 0.5597, 0.2571]], "relaxed_in": "r²SCAN", "starting_structure": "a measured one from the Crystallography Open Database"}, "ground_state": {"method": "r²SCAN", "program": "our DFT code", "energy_above_hull_meV_per_atom": 0, "magnetic_order": "none"}, "notes_on_the_results": {"notes": ["The highest energy at which K 3p holds most of the states is −12.07 eV, and the next band begins 6.80 eV above that.", "The rest of the states lies in shells that aren't named, such as most elements' outer s, or in no orbital, as between the atoms. At the conduction-band bottom it is so large that the named shells are a poor description. Most metals' empty p shells aren't projected on, so their neighbours' counts and shares take in part of that weight."]}, "run_times": {"this_property": ["Our DFT code, r²SCAN single point with density of states (28 atoms, 4×4×4 k-mesh, 567-point k-mesh for the density of states): 26 s on 16 vCPUs (AMD EPYC)."]}}